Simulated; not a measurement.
{"material": "Pt(111) on YPO₄(100) (zircon structure)", "family": "metal films on oxides and halides", "design": {"metal": "Pt(111)", "substrate": "YPO4(100)"}, "interface": "Pt(111) on YPO₄(100) (zircon structure)", "metal_structure": "fcc", "model": "A clean film on a clean face, at 0 K. It is strained to a common cell with at least six of its atoms to a layer, and never to a smaller one or a multiple of that, even where the two lattices match, so it usually meets the face at many different sites. The work of adhesion is the work to part them, or twice the metal's surface energy if that is less. The contact angle follows from it by the Young–Dupré equation.", "method": "r²SCAN+rVV10 with PAW at 450 eV, in the DFT code. The learned potential PET-MAD searched for the face's reconstruction and the film's placing, and DFT relaxed the lowest that it found, with the ceramic's lower half held and the film's outer layers rigid. There is no dipole correction. Each material's crystal and surface energy, and an insulator's band edges, were calculated once beforehand, and aren't among this design's timed runs.", "check_against_measurements": {"summary": "The work of adhesion was compared with published wetting, mostly read at second hand (Harding 1970, Ogino 1973, Li 1992, Gladkikh 2015, and others). Nearly all is of liquid drops, whose works were divided by 0.78, the median ratio of the liquids' measured tensions to the calculated surface energies. On 46 pairs, changes were 0.73 J/m² off, against 0.84 for predicting none, but changes of substrate alone were no better than predicting none, and Fe, Co and Ni on silica came out about 1 J/m² too low. So the least change is supported only for a change of metal. A single contact angle, fitted to all pairs, does better, at 0.60. Pairs that reacted in the laboratory were left out, though some are allowed here, such as Ti on MgO. The angle was not scored, and the height and the barrier are unchecked. Three pairs that were found later, on Y₂O₃ and BaTiO₃, were missed by 0.4 to 0.6 J/m², and leave those figures nearly as they are. Only 16 of the listed crystals were compared, so the rest are unchecked, as are films of Sb, Bi and compounds.", "properties": {"work of adhesion": {"bar": "missed, with an error in a change of 0.73 J/m² where at most 0.45 was allowed, and 73% of signs right where 80% were needed", "least_change_taken_as_resolved": "0.8 J/m²"}}, "failed": {"a work of adhesion's change between two substrates": "an error in a change of 0.68 J/m², against a bar of 0.45 and 0.60 for predicting no change"}}, "warnings": ["To fit the cell, the film is strained by over 7% in one direction, far more than a thick film would hold. The work to part is that strained film's, while the metal's surface energy, which sets the contact angle and caps the work of adhesion, is the unstrained one."], "work_of_adhesion_J_per_m2": 0.82, "work_to_part_J_per_m2": 0.82, "work_to_part_before_sides_relax_J_per_m2": 1.06, "work_to_part_by_PET_MAD_J_per_m2": 0.43, "given_back_as_sides_relax_J_per_m2": {"film": 0.05, "ceramic": 0.2}, "contact_angle_degrees": 128, "metal_surface_energy_J_per_m2": 2.1, "ceramic_surface_energy_mean_of_both_faces_J_per_m2": 0.93, "first_layer_above_highest_ceramic_atom_angstrom": 2.06, "first_layer_to_nearest_ceramic_atom": {"Pt–O": {"least_angstrom": 2.2, "mean_angstrom": 2.86, "film_atoms": 12, "film_atoms_near_the_least": 4, "near_means_within_angstrom": 0.35}, "Pt–P": {"least_angstrom": 3.3, "mean_angstrom": 3.78, "film_atoms": 12, "film_atoms_near_the_least": 5, "near_means_within_angstrom": 0.35}, "Pt–Y": {"least_angstrom": 3.17, "mean_angstrom": 3.7, "film_atoms": 12, "film_atoms_near_the_least": 2, "near_means_within_angstrom": 0.35}}, "in_the_top_angstrom_of_a_cell_of_the_bare_face": "2 O", "area_angstrom2": 82.8, "film_principal_strains": [0.0841, -0.0465], "angle_as_laid_between_film_shortest_in_plane_bond_and_face_shortest_repeat_degrees": 0.0, "k_mesh": [4, 2, 1], "electron_barrier_with_HSE06_edges_eV": 4.45, "ceramic_HSE06_gap_on_its_mesh_eV": 7.91, "barrier_range_over_the_middle_atoms_eV": 0.27, "barrier_definition": "The bulk's HSE06 conduction edge, lined up on the electrostatic potential at the slab's middle atoms, less the slab's r²SCAN+rVV10 Fermi level. The range is the span of those atoms' line-ups. That span is between single sites of a thin, relaxed slab, and isn't the mean's error. In 173 test designs the innermost atoms alone moved the mean by at most about 0.25 eV.", "bulk_HSE06_and_r2SCAN_edges_seconds_on_16_CPUs": 46, "crystals": ["YPO₄ is indexed in I41/amd, with a = 6.876 Å, c = 6.019 Å, as DFT relaxed it. It started from the Crystallography Open Database's entry 1530427, which PET-MAD relaxed first."], "structure_relaxed_by_PET_MAD": {"cell_angstrom": [[6.019, 0.0, 0.0], [0.0, 13.753, 0.0], [0.0, 0.0, 29.013]], "elements": ["O", "O", "O", "O", "P", "P", "O", "O", "O", "O", "O", "O", "Y", "Y", "Y", "Y", "P", "P", "O", "O", "O", "O", "O", "O", "O", "O", "O", "O", "P", "P", "O", "O", "O", "O", "O", "O", "Y", "Y", "Y", "Y", "P", "P", "O", "O", "O", "O", "O", "O", "O", "O", "O", "O", "P", "P", "O", "O", "O", "O", "O", "O", "Y", "Y", "Y", "Y", "P", "P", "O", "O", "O", "O", "O", "O", "Pt", "Pt", "Pt", "Pt", "Pt", "Pt", "Pt", "Pt", "Pt", "Pt", "Pt", "Pt", "Pt", "Pt", "Pt", "Pt", "Pt", "Pt", "Pt", "Pt", "Pt", "Pt", "Pt", "Pt", "Pt", "Pt", "Pt", "Pt", "Pt", "Pt", "Pt", "Pt", "Pt", "Pt", "Pt", "Pt", "Pt", "Pt", "Pt", "Pt", "Pt", "Pt", "Pt", "Pt", "Pt", "Pt", "Pt", "Pt"], "positions_angstrom": [[3.521, 3.437, 5.5], [3.521, 10.314, 5.5], [4.0, -0.0, 5.5], [4.0, 6.876, 5.5], [4.531, 3.439, 6.621], [4.531, 10.315, 6.621], [1.987, 1.187, 6.608], [1.987, 8.064, 6.608], [5.536, 2.251, 6.607], [5.536, 9.127, 6.607], [5.535, 4.627, 6.606], [5.535, 11.503, 6.606], [1.598, 3.438, 6.745], [1.598, 10.315, 6.745], [5.924, 0.0, 6.743], [5.924, 6.877, 6.743], [2.992, 13.752, 6.622], [2.992, 6.876, 6.622], [1.987, 5.688, 6.609], [1.987, 12.565, 6.609], [3.885, 0.0, 7.91], [3.885, 6.876, 7.91], [3.639, 3.438, 7.911], [3.639, 10.314, 7.911], [0.538, 13.752, 8.936], [0.538, 6.876, 8.936], [0.966, 3.439, 8.935], [0.966, 10.316, 8.935], [1.505, 0.0, 10.14], [1.505, 6.876, 10.14], [5.06, 4.644, 10.14], [5.06, 11.52, 10.14], [2.463, 5.671, 10.14], [2.463, 12.547, 10.14], [2.463, 1.206, 10.14], [2.463, 8.082, 10.14], [4.514, 0.0, 10.14], [4.514, 6.876, 10.14], [3.009, 3.438, 10.14], [3.009, 10.315, 10.14], [0.0, 3.438, 10.14], [0.0, 10.315, 10.14], [5.06, 2.233, 10.14], [5.06, 9.109, 10.14], [0.965, 3.451, 11.351], [0.953, 10.318, 11.359], [0.541, 13.738, 11.352], [0.551, 6.872, 11.358], [3.588, 3.462, 12.383], [3.564, 10.316, 12.367], [3.939, 13.711, 12.384], [3.956, 6.86, 12.365], [4.599, 3.409, 13.543], [4.507, 10.278, 13.586], [1.965, 1.196, 13.491], [2.023, 8.071, 13.565], [5.566, 2.22, 13.484], [5.498, 9.098, 13.564], [5.549, 4.623, 13.583], [5.448, 11.498, 13.652], [1.583, 3.429, 13.639], [1.501, 10.309, 13.592], [5.946, 13.744, 13.636], [6.018, 6.858, 13.589], [2.931, 13.759, 13.546], [3.013, 6.89, 13.583], [2.069, 5.672, 13.64], [1.977, 12.547, 13.583], [3.848, 0.096, 14.774], [4.022, 6.942, 14.735], [3.687, 3.313, 14.772], [3.494, 10.214, 14.737], [0.085, 5.13, 16.79], [2.892, 5.147, 16.919], [1.438, 7.428, 16.798], [0.098, 9.73, 16.792], [4.614, 7.412, 16.83], [3.013, 9.737, 16.855], [1.474, 12.009, 16.806], [0.099, 14.299, 16.772], [4.656, 12.026, 16.922], [2.944, 14.301, 16.793], [1.436, 2.846, 16.766], [4.564, 2.883, 16.819], [-0.006, 3.45, 19.042], [3.014, 3.464, 19.065], [1.488, 5.78, 19.094], [-0.036, 8.059, 19.028], [4.523, 5.746, 19.055], [3.016, 8.061, 19.03], [1.538, 10.342, 19.054], [0.052, 12.665, 19.096], [4.547, 10.353, 19.075], [3.041, 12.635, 19.058], [1.583, 14.932, 19.015], [4.543, 14.931, 19.018], [0.022, 1.855, 21.246], [3.031, 1.855, 21.246], [1.526, 4.148, 21.246], [0.022, 6.44, 21.246], [4.536, 4.148, 21.246], [3.031, 6.44, 21.246], [1.526, 8.732, 21.246], [0.022, 11.024, 21.246], [4.536, 8.732, 21.246], [3.031, 11.024, 21.246], [1.526, 13.316, 21.246], [4.536, 13.316, 21.246], [0.022, 4.912, 23.513], [3.031, 4.912, 23.513], [1.526, 7.204, 23.513], [0.022, 9.496, 23.513], [4.536, 7.204, 23.513], [3.031, 9.496, 23.513], [1.526, 11.788, 23.513], [0.022, 14.08, 23.513], [4.536, 11.788, 23.513], [3.031, 14.08, 23.513], [1.526, 2.62, 23.513], [4.536, 2.62, 23.513]]}, "structure_relaxed_by_DFT": {"cell_angstrom": [[6.019, 0.0, 0.0], [0.0, 13.753, 0.0], [0.0, 0.0, 29.013]], "elements": ["O", "O", "O", "O", "P", "P", "O", "O", "O", "O", "O", "O", "Y", "Y", "Y", "Y", "P", "P", "O", "O", "O", "O", "O", "O", "O", "O", "O", "O", "P", "P", "O", "O", "O", "O", "O", "O", "Y", "Y", "Y", "Y", "P", "P", "O", "O", "O", "O", "O", "O", "O", "O", "O", "O", "P", "P", "O", "O", "O", "O", "O", "O", "Y", "Y", "Y", "Y", "P", "P", "O", "O", "O", "O", "O", "O", "Pt", "Pt", "Pt", "Pt", "Pt", "Pt", "Pt", "Pt", "Pt", "Pt", "Pt", "Pt", "Pt", "Pt", "Pt", "Pt", "Pt", "Pt", "Pt", "Pt", "Pt", "Pt", "Pt", "Pt", "Pt", "Pt", "Pt", "Pt", "Pt", "Pt", "Pt", "Pt", "Pt", "Pt", "Pt", "Pt", "Pt", "Pt", "Pt", "Pt", "Pt", "Pt", "Pt", "Pt", "Pt", "Pt", "Pt", "Pt"], "positions_angstrom": [[3.521, 3.437, 5.5], [3.521, 10.314, 5.5], [4.0, -0.0, 5.5], [4.0, 6.876, 5.5], [4.531, 3.439, 6.621], [4.531, 10.315, 6.621], [1.987, 1.187, 6.608], [1.987, 8.064, 6.608], [5.536, 2.251, 6.607], [5.536, 9.127, 6.607], [5.535, 4.627, 6.606], [5.535, 11.503, 6.606], [1.598, 3.438, 6.745], [1.598, 10.315, 6.745], [5.924, 0.0, 6.743], [5.924, 6.877, 6.743], [2.992, 13.752, 6.622], [2.992, 6.876, 6.622], [1.987, 5.688, 6.609], [1.987, 12.565, 6.609], [3.885, 0.0, 7.91], [3.885, 6.876, 7.91], [3.639, 3.438, 7.911], [3.639, 10.314, 7.911], [0.538, 13.752, 8.936], [0.538, 6.876, 8.936], [0.966, 3.439, 8.935], [0.966, 10.316, 8.935], [1.505, 0.0, 10.14], [1.505, 6.876, 10.14], [5.06, 4.644, 10.14], [5.06, 11.52, 10.14], [2.463, 5.671, 10.14], [2.463, 12.547, 10.14], [2.463, 1.206, 10.14], [2.463, 8.082, 10.14], [4.514, 0.0, 10.14], [4.514, 6.876, 10.14], [3.009, 3.438, 10.14], [3.009, 10.315, 10.14], [0.0, 3.438, 10.14], [0.0, 10.315, 10.14], [5.06, 2.233, 10.14], [5.06, 9.109, 10.14], [0.97, 3.452, 11.344], [0.957, 10.319, 11.352], [0.535, 13.738, 11.344], [0.547, 6.872, 11.352], [3.586, 3.476, 12.359], [3.56, 10.328, 12.345], [3.938, 13.708, 12.362], [3.958, 6.862, 12.344], [4.601, 3.42, 13.515], [4.506, 10.286, 13.558], [1.961, 1.204, 13.45], [2.02, 8.078, 13.54], [5.564, 2.229, 13.45], [5.498, 9.107, 13.534], [5.554, 4.632, 13.562], [5.446, 11.506, 13.634], [1.589, 3.428, 13.641], [1.499, 10.32, 13.594], [5.937, 13.758, 13.638], [6.017, 6.864, 13.592], [2.924, 13.766, 13.518], [3.012, 6.898, 13.559], [2.071, 5.679, 13.63], [1.971, 12.554, 13.569], [3.84, 0.11, 14.744], [4.026, 6.955, 14.707], [3.688, 3.327, 14.741], [3.49, 10.219, 14.705], [0.062, 5.148, 16.789], [2.899, 5.158, 16.888], [1.456, 7.442, 16.806], [0.111, 9.742, 16.786], [4.601, 7.434, 16.795], [3.054, 9.743, 16.806], [1.501, 12.017, 16.793], [0.1, 14.306, 16.76], [4.662, 12.039, 16.888], [2.954, 14.324, 16.768], [1.423, 2.858, 16.756], [4.552, 2.888, 16.784], [-0.01, 3.475, 19.012], [3.014, 3.47, 19.014], [1.493, 5.797, 19.055], [-0.038, 8.078, 19.002], [4.516, 5.757, 19.006], [3.023, 8.071, 18.988], [1.55, 10.361, 19.02], [0.052, 12.681, 19.051], [4.547, 10.362, 19.028], [3.047, 12.647, 19.002], [1.585, 14.952, 18.985], [4.546, 14.942, 18.973], [0.019, 1.841, 21.185], [3.028, 1.841, 21.185], [1.523, 4.133, 21.185], [0.019, 6.425, 21.185], [4.533, 4.133, 21.185], [3.028, 6.425, 21.185], [1.523, 8.717, 21.185], [0.019, 11.009, 21.185], [4.533, 8.717, 21.185], [3.028, 11.009, 21.185], [1.523, 13.301, 21.185], [4.533, 13.301, 21.185], [0.019, 4.897, 23.452], [3.028, 4.897, 23.452], [1.523, 7.189, 23.452], [0.019, 9.481, 23.452], [4.533, 7.189, 23.452], [3.028, 9.481, 23.452], [1.523, 11.773, 23.452], [0.019, 14.065, 23.452], [4.533, 11.773, 23.452], [3.028, 14.065, 23.452], [1.523, 2.605, 23.452], [4.533, 2.605, 23.452]]}, "run_times": ["search of a film's placings with PET-MAD (120 atoms): 88 s on 16 vCPUs (AMD EPYC).", "r²SCAN+rVV10 relaxation of a slab, 5 runs (48 to 120 atoms): 61 to 200 s each on 16 vCPUs (AMD EPYC, Intel Xeon).", "r²SCAN+rVV10 levels of a slab (120 atoms): 64 s on 16 vCPUs (AMD EPYC)."]}